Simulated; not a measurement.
{"formula": "SrCu(TeO3)2", "space_group": "C2/c", "property": "refractive index and optical absorption", "method": {"name": "r²SCAN by independent particles, moved to HSE06's gap, without excitons, local fields, phonons or spin–orbit coupling", "program": "dft", "known_error": "We have no test on magnets, and in our tests on 54 other crystals with direct gaps over 1.2 eV, it missed the refractive index measured below the gap by 3% on average."}, "notes": ["The onsets share the error of HSE06's gap. In our tests on nine magnetic oxides of copper, HSE06's gap was always wider than the measured one, by 1.4 eV on average.", "The remaining notes are on the crystal's structure and ground state.", "r²SCAN binds monovalent Cu in oxides too weakly against divalent Cu and the metal, by about 0.1 eV for each Cu atom in our test against measurement. So it makes Cu₂O unstable against CuO and Cu, though the real one is stable.", "r²SCAN can choose the wrong magnetic order, or give one to a crystal that really has none."], "caution": "Some of these results are doubtful; see the notes after them.", "structure": {"cell": {"a": 8.232, "b": 5.334, "c": 15.075, "beta": 89.92}, "sites": [["Sr", "4e", 0, 0.0612, 0.25], ["Cu", "4a", 0, 0, 0], ["Te", "8f", 0.1548, 0.5017, 0.089], ["O", "8f", 0.0473, 0.1896, 0.6057], ["O", "8f", 0.0317, 0.2918, 0.4229], ["O", "8f", 0.1995, 0.4281, 0.2054]], "relaxed_in": "r²SCAN", "starting_structure": "a calculated one from the Open Quantum Materials Database"}, "values": {"refractive_index_at_long_wavelengths": 1.89, "electronic_permittivity": 3.58, "refractive_index_at_589_nm": 1.93, "refractive_index_at_589_nm_by_polarisation": {"at 39° from a": 1.83, "at 39° from c": 1.97, "along b": 1.99}, "birefringence_at_long_wavelengths": 0.141, "birefringence_at_589_nm": 0.163, "abbe_number": 29, "onset_of_direct_absorption_at_1_per_μm_eV": 3.79, "onset_above_band_gap_eV": 0.0, "onset_of_direct_absorption_at_10_per_μm_eV": 3.8, "direct_absorption_at_589_nm_per_μm": 0, "efficiency_of_an_ideal_solar_cell_0.5_μm_thick_by_direct_absorption_percent": 0.2}, "ground_state": {"method": "r²SCAN", "program": "dft", "energy_above_hull_meV_per_atom": 51, "magnetic_order": "antiferromagnetic"}, "notes_on_the_results": {"notes": ["Every transition is moved up by 1.98 eV, which makes the least direct gap 3.79 eV, as in HSE06. That is also its band gap.", "The transition across r²SCAN's least direct gap is weak: its Kane energy 2|p|²/m is 0.06 eV, as a mean over polarisations. Several states lie at each end, and the Kane energy is summed over those at one end. The first transition at that point whose mean Kane energy is 1 eV or more lies 2.26 eV higher. But absorption is strong just above that gap, so the transition across the least direct gap doesn't describe the edge.", "Some polarisation reaches 1 per μm at 3.79 eV, but from 3.90 to 4.11 eV none does, and only at 4.47 eV do they all. The first polarisation lies along b and the last at 23° from a, 83° apart. In between, the strongest absorption falls back to 0.00 per μm, at 3.96 eV.", "Up to 11 eV, the mean ε₂, smoothed by 0.1 eV, has peaks of 4.1 at 7.3 eV and 4.2 at 8.5 eV.", "The shift exceeds the gap that it corrects, so the strength of the absorption near the edge is uncertain. Where that absorption is strong, the index is uncertain too, even at long wavelengths. In a magnet one shift for all transitions is crude, and those within an ion's own shell, which colour many such crystals, are missing. Local fields, which are strong in a molecule or a molecular ion, would lower the index most along its bonds, and can halve the birefringence. If p, d or f levels of Te form a band edge, spin–orbit coupling mixes them, which can brighten a weak or forbidden transition, though not one that parity forbids, and can shrink the spread between polarisations.", "A weaker band lies below the main absorption, and the onset at 1 per μm may be either's.", "The remaining notes are on the crystal's structure and ground state.", "The crystal lies 51 meV per atom above another structure of this formula, in space group P4_132.", "Without a U, the gap in r²SCAN of a compound with moments on an open d shell can be several times too narrow."]}, "run_times": {"this_property": ["HSE06 single point with band energies (40 atoms, 18 k-points, bands at 8 k-points, spin-polarised): 1.9 min on 32 vCPUs (AMD EPYC).", "r²SCAN single point with independent-particle optics (40 atoms, 64 k-points, 348 bands, k·p interpolation between the k-points, spin-polarised): 3.9 min on 16 vCPUs (AMD EPYC).", "r²SCAN single point with independent-particle optics (40 atoms, 64 k-points, 1 k-point for the optics, 80 empty bands, spin-polarised): 2.7 min on 16 vCPUs (AMD EPYC).", "Together these used 2.8 vCPU-hours."]}}